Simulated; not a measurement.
{"formula": "Mo3SCl7", "space_group": "P3m1", "property": "one free layer's structure and bands, and the energy to peel it off the crystal", "method": {"name": "r²SCAN+U+rVV10 (U = 2.7 eV on Mo), with HSE06 for the gap that is marked so", "program": "dft", "known_error": "Layers with moments or a Hubbard U are all but untested against measurement, and in our tests of r²SCAN+rVV10 on others its exfoliation energies lay within the wide scatter of measurements for three crystals and 35% under the one measurement for a fourth, the gaps of 11 monolayers were on average a fifth narrower than tunnelling spectra give on a substrate (which itself narrows them), and the ionisation energies of three dichalcogenides were within 0.15 eV of the usual values on a substrate, so that with the narrow gaps their affinities came out 0.4 to 0.6 eV too large, while wide-gap BN's ionisation energy was 1.5 eV too small. Those tests were all without HSE06."}, "notes": ["A layer's two faces differ, and the crystal's layers all point one way, so the free layer's energy includes that of the field across it, which the crystal lacks.", "Here k is in the reciprocal vectors of the layer's cell.", "The layer is polar, so its ionisation energies and affinities are for its lower face and then its upper one, by the heights in its structure.", "The layer's gap and levels depend on the Hubbard U, and on the program: in our tests on three such layers, two programs' gaps differed by 0.03 to 0.5 eV.", "The layer's values leave out spin–orbit coupling.", "The free layer keeps the order of spins that it has within the crystal, and no other was tried.", "The crystal's spins or orbitals distort it. The bulk structure given here averages that out, but the layer keeps it, and its strain and contacts are counted from the distorted crystal.", "The shortest contact between the crystal's layers is Cl–Cl.", "The layer was relaxed with about 14 Å of vacuum between its images, keeping its symmetry, and wasn't tested for distortions or unstable vibrations. Its cell is converged to about 0.3% by its stress, with any steps made between relaxations in fixed cells.", "The space group and the ground state are the bulk crystal's, as are the sizes of the errors in the later notes, though their warnings about the method hold for the layer too.", "The remaining notes are on the crystal's structure and ground state.", "r²SCAN+U+rVV10 can choose the wrong magnetic order, or give one to a crystal that really has none."], "caution": "Some of these results are doubtful; see the notes after them.", "structure": {"free_layer": {"layer_group_in_its_standard_setting": "cm11", "cell": {"a": 7.146, "b": 7.146, "gamma": 118.65}, "columns": ["element", "x", "y", "height_Å", "moment_within_its_sphere_μB"], "atoms": [["Mo", 0.8386, 0.1614, 0.043, -2.08], ["Mo", 0.3257, 0.1645, 0.054, 2.13], ["Mo", 0.8355, 0.6743, 0.054, 2.13], ["S", 0.003, 0.997, 1.444, -0.02], ["Cl", 0.6654, 0.3346, -1.444, 0.01], ["Cl", 0.1587, 0.323, -1.405, 0.0], ["Cl", 0.677, 0.8413, -1.405, 0.0], ["Cl", 0.1622, 0.8378, -1.344, 0.02], ["Cl", 0.5027, 0.4973, 1.381, 0.02], ["Cl", 0.5094, 0.0118, 1.417, 0.0], ["Cl", 0.9882, 0.4906, 1.417, 0.0]], "relaxed_in": "r²SCAN+U+rVV10 (U = 2.7 eV on Mo)"}, "bulk_crystal": {"cell": {"a": 7.195, "c": 5.824}, "sites": [["Mo", "3d", 0.1625, 0.8375, 0], ["S", "1a", 0, 0, 0.2379], ["Cl", "1b", "1/3", "2/3", 0.7462], ["Cl", "3d", 0.4958, 0.5042, 0.2333], ["Cl", "3d", 0.8372, 0.1628, 0.7557]], "relaxed_in": "r²SCAN+U+rVV10 (U = 2.7 eV on Mo)", "starting_structure": "a calculated one, made by putting other elements into a structure from the Materials Project or the Crystallography Open Database and relaxing it with the learned potential PET-OMat"}}, "values": {"exfoliation_energy_meV_per_Å2": 13.7, "exfoliation_energy_meV_per_atom": 56, "layer_band_gap_eV": 2.99, "layer_gap_is_direct": true, "layer_least_direct_gap_within_one_spin_eV": 3.2, "layer_valence_top_at": "k = (0.5, −0.5)", "layer_conduction_bottom_at": "k = (0.5, −0.5)", "layer_band_gap_hse06_eV": 2.47, "layer_ionisation_energy_eV": [6.84, 7.16], "layer_electron_affinity_eV": [3.85, 4.17], "layer_step_in_vacuum_level_eV": 0.32, "layer_magnetic_order": "ferrimagnetic", "layer_net_moment_μB_per_formula_unit": 3.0, "layer_thickness_between_outermost_nuclei_Å": 2.89, "layer_strain_when_freed_percent": 0.0, "layer_spacing_in_the_crystal_Å": 5.82, "shortest_contact_between_layers_Å": 3.59}, "ground_state": {"method": "r²SCAN+U+rVV10", "program": "dft", "energy_above_hull_meV_per_atom": 18, "magnetic_order": "ferrimagnetic", "kind_of_order_is_decided_in_this_method": false}, "notes_on_the_results": {"notes": ["The edges of the layer's gap belong to opposite spins.", "Where the edges lie is less sure than the gap, since other valleys may come close.", "In HSE06, by the DFT code, at the same positions and without spin–orbit coupling or a dipole correction, the layer's gap is 2.47 eV. The crystal's gap in HSE06 is 2.26 eV.", "The remaining notes are on the crystal's structure and ground state.", "The crystal's relaxation moved far from the starting structure.", "One compound that might be among its lowest competing phases, Mo₁₅S₁₉ (from the Materials Project, space group P6_3/m, with 68 atoms in its primitive cell), went uncalculated, so the energy above the hull may be too low.", "The magnetic order is undecided, since most of the net moment is that of Mo spins, alone or in chains or layers, on which the other spins' couplings largely cancel, and no order was obtained that differs only in that these alternate.", "In its magnetic order, a distortion strains the crystal by up to 1.5% and shifts atoms by up to 0.04 Å, which is averaged out in the structure that is given.", "A U works against bonds between atoms of Mo or W, and favours moments in their place. In this crystal, atoms of Mo or W have moments, and their polyhedra share edges or faces. Not all such neighbours really bond. But if these do, their moments, their couplings and the gap may be false, and a form with shorter bonds may be more stable.", "The gap in r²SCAN+U+rVV10 may be too narrow, but a U on Mo or W can also open a gap in a crystal that is really a metal."]}, "run_times": {"this_property": ["r²SCAN+U+rVV10 single point, 7 runs (11 atoms, 80 k-points, spin-polarised): 9 to 31 s each on 16 vCPUs, summing to 1.9 min.", "r²SCAN+U+rVV10 single point, 2 runs (11 atoms, 16 k-points, spin-polarised, cell with vacuum): 30 to 33 s each on 4 vCPUs (AMD EPYC).", "r²SCAN+U+rVV10 relaxation in a fixed cell, 3 runs (11 atoms, 16 k-points, spin-polarised, cell with vacuum): from 12 s (5 steps) to 17 s (6 steps) on 16 vCPUs (AMD EPYC), summing to 44 s.", "r²SCAN+U+rVV10 single point with band energies, 2 runs (11 atoms, 16 k-points, spin-polarised, cell with vacuum): 12 s (bands at 13 k-points) and 31 s (bands at 33 k-points) on 16 vCPUs (AMD EPYC).", "HSE06 single point with band energies, 2 runs (11 atoms, bands at 5 k-points, spin-polarised): 37 s (36 k-points) and 54 s (9 k-points, cell with vacuum) on 16 vCPUs (AMD EPYC).", "PBEsol+U single point, 2 runs (11 atoms, spin-polarised): 10 s (12 k-points) and 12 s (4 k-points, cell with vacuum) on 4 vCPUs (Intel Xeon).", "HSE06 single point, 2 runs (11 atoms, spin-polarised): 23 s (9 k-points, cell with vacuum) and 23 s (36 k-points) on 16 vCPUs (AMD EPYC).", "Together these used 96 vCPU-minutes."]}}